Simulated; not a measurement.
{"formula": "Nb3PtN", "space_group": "Cmcm", "property": "electric field gradients and quadrupole couplings", "method": {"name": "r²SCAN", "program": "dft", "known_error": "In our tests on 74 crystals, 83 quadrupole couplings of various elements lay typically 10% from the measured ones, and within 25% four times in five, though small ones can be far off."}, "notes": ["The gradients are for atoms at rest. Vzz is the tensor's principal value of largest size. A coupling is the size of eQVzz/h, for the isotope's tabulated quadrupole moment Q (Stone, IAEA, INDC(NDS)-0833, 2021). A site's number counts its element's sites in the structure's order.", "Spin–orbit coupling is left out, which can move the gradients at and beside Pt. In our tests it moved some heavy elements' by next to nothing, and Bi's in Bi₂Se₃ by over half."], "caution": "Some of these results are doubtful; see the notes after them.", "structure": {"cell": {"a": 3.206, "b": 10.834, "c": 8.584}, "sites": [["Nb", "4c", 0, 0.0372, 0.25], ["Nb", "8f", 0, 0.3719, 0.044], ["Pt", "4c", 0, 0.7481, 0.25], ["N", "4a", 0, 0, 0]], "relaxed_in": "r²SCAN", "starting_structure": "a calculated one from the Alexandria database"}, "values": {"sites": {"Nb1": {"Vzz_1e21_V_per_m2": 4.71, "asymmetry": 0.31, "Vzz_axis": "along b", "isotope": "93Nb", "quadrupole_coupling_size_MHz": 36.4, "highest_NQR_line_MHz": 6.02}, "Nb2": {"Vzz_1e21_V_per_m2": 3.16, "asymmetry": 0.04, "Vzz_axis": "at 83° to its shortest bond (to N)", "isotope": "93Nb", "quadrupole_coupling_size_MHz": 24.4, "highest_NQR_line_MHz": 4.07}, "Pt": {"Vzz_1e21_V_per_m2": null}, "N": {"Vzz_1e21_V_per_m2": -0.67, "asymmetry": 0.1, "isotope": "14N", "quadrupole_coupling_size_MHz": 0.331, "highest_NQR_line_MHz": 0.257}}}, "ground_state": {"method": "r²SCAN", "program": "dft", "energy_above_hull_meV_per_atom": 74, "magnetic_order": "none"}, "notes_on_the_results": {"notes": ["In 10²¹ V/m², Vzz comes out as +25.4 (asymmetry 0.75) at Pt. That isn't given as a value, since it's what is left of large parts that cancel, on which our codes have disagreed.", "By Löwdin's projections, Nb1's d orbitals hold 4.17 electrons, and dxy + dx²−y² − (dxz + dyz)/2 − dz² is 0.00, with z along the axis of Vzz; Nb2's d orbitals hold 4.14 electrons, and dxy + dx²−y² − (dxz + dyz)/2 − dz² is −0.08, with z along the axis of Vzz. These counts move charge from anions to cations, so they compare only between sites with like neighbours, and to about 0.03 electron. A positive imbalance makes Vzz more positive, but uneven p orbitals, which aren't counted, often outweigh it.", "At N, a coarser mesh of k-points may change the gradient by up to a quarter, or by 0.04 × 10²¹ V/m² where it is small."]}, "run_times": {"this_property": ["r²SCAN single point with electric field gradients, 2 runs (10 atoms): 11 s (1,280 k-points) and 16 s (2,880 k-points) on 16 vCPUs (AMD EPYC).", "r²SCAN single point (10 atoms, 600 k-points): 20 s on 4 vCPUs (AMD EPYC).", "Together these used 8.5 vCPU-minutes."]}}